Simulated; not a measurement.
{"formula": "Cs2SnAsH", "space_group": "P2_1/m", "property": "electric field gradients and quadrupole couplings", "method": {"name": "r²SCAN+rVV10", "program": "dft", "known_error": "In our tests on 74 crystals, 83 quadrupole couplings of various elements lay typically 10% from the measured ones, and within 25% four times in five, though small ones can be far off."}, "notes": ["The gradients are for atoms at rest. Vzz is the tensor's principal value of largest size. A coupling is the size of eQVzz/h, for the isotope's tabulated quadrupole moment Q (Stone, IAEA, INDC(NDS)-0833, 2021). A site's number counts its element's sites in the structure's order.", "Spin–orbit coupling is left out, which can move the gradients at and beside Sn. In our tests it moved some heavy elements' by next to nothing, and Bi's in Bi₂Se₃ by over half.", "Our tests had no ²H."], "caution": "The crystal's structure or ground state is in some doubt; see the notes after the results.", "values": {"sites": {"Cs1": {"Vzz_1e21_V_per_m2": -8.37, "asymmetry": 0.16, "isotope": "133Cs", "quadrupole_coupling_size_MHz": 0.694, "highest_NQR_line_MHz": 0.148}, "Cs2": {"Vzz_1e21_V_per_m2": -6.66, "asymmetry": 0.52, "isotope": "133Cs", "quadrupole_coupling_size_MHz": 0.552, "highest_NQR_line_MHz": 0.115}, "Sn": {"Vzz_1e21_V_per_m2": -17.7, "asymmetry": 0.12}, "As": {"Vzz_1e21_V_per_m2": -20.5, "asymmetry": 0.47, "Vzz_axis": "at 89° to its shortest bond (to Sn)", "isotope": "75As", "quadrupole_coupling_size_MHz": 155, "highest_NQR_line_MHz": 80.1}, "H": {"Vzz_1e21_V_per_m2": 0.67, "asymmetry": 0.08, "isotope": "2H", "quadrupole_coupling_size_MHz": 0.047, "highest_NQR_line_MHz": 0.036}}}, "structure": {"cell": {"a": 7.196, "b": 4.229, "c": 11.377, "beta": 99.56}, "sites": [["Cs", "2e", 0.2074, 0.25, 0.4026], ["Cs", "2e", 0.7189, 0.25, 0.9438], ["Sn", "2e", 0.6889, 0.25, 0.3028], ["As", "2e", 0.1564, 0.25, 0.795], ["H", "2e", 0.4581, 0.25, 0.2048]], "relaxed_in": "r²SCAN+rVV10", "starting_structure": "a calculated one from the Alexandria database"}, "ground_state": {"method": "r²SCAN+rVV10", "program": "dft", "energy_above_hull_meV_per_atom": 1, "magnetic_order": "none"}, "notes_on_the_results": {"notes": ["By Löwdin's projections, As's p orbital along the axis of Vzz holds 1.49 electrons, and the two across it 1.14 each on average. These counts move charge from anions to cations, so they compare only between sites with like neighbours, and to about 0.03 electron. In our tests such counts followed large changes of a gradient, but not always those of about 10%.", "The remaining notes are on the crystal's structure and ground state.", "At its size, the gap in r²SCAN+rVV10 is typically 20 to 40% too narrow, by our tests, and can be under half the real one."]}, "run_times": {"this_property": ["r²SCAN+rVV10 single point with electric field gradients (10 atoms, 126 k-points): 20 s on 16 vCPUs (Intel Xeon).", "r²SCAN+rVV10 single point (10 atoms, 126 k-points): 15 s on 16 vCPUs (Intel Xeon).", "Together these used 9.3 vCPU-minutes."]}}